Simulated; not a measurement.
{"formula": "CeCr2Si2C", "space_group": "P4/mmm", "property": "surface energy and work function", "of": {"face": "(1 0 0)", "terminations": ["CeCrC, with CrSi2 at 1.99 Å beneath it as cut", "CrSi2, with CeCrC at 1.99 Å beneath it as cut"]}, "method": {"name": "r²SCAN on a slab", "program": "dft", "known_error": "In our r²SCAN tests on four faces of Fe and Ni, work functions were 0.25 to 1.0 eV too low, and Fe's mean surface energy matched measurement; other magnets' are untested."}, "notes": ["The slab was started in the crystal's magnetic order, and no other was tried at the face.", "Its f electrons can settle in other orbitals than the crystal's, which isn't checked directly. In our tests that moved a metal's surface energy by about 0.1 J/m², and made an oxide's far too high.", "The surface stress is rough: in our test on one face of a metal, it went from 0.8 to 1.9 N/m with the mesh and the thickness.", "The moments are sizes, for each element's outermost atoms, however deep those lie. Each is within a sphere whose radius is about 0.4 of its atom's shortest bond, so a change in that bond at the face changes the value by that alone.", "The slab's two sides differ, so its energy and stress are their means, and any pair of numbers is in the order of the terminations.", "The slab is bare and stoichiometric. A learned potential (PET-OMat) chose its cut and starting positions, from which r²SCAN relaxed it, with its middle held. A reconstruction may have been missed, and no other thickness was tried.", "The remaining notes are on the crystal's structure and ground state.", "r²SCAN leaves the 4f electron of trivalent Ce at the Fermi level, which can make an insulator a metal. A partly filled 4f shell has several states in r²SCAN, and a calculation can end in one that is up to 0.1 eV per atom above the lowest.", "r²SCAN can give a metal moments that are too large, or that the real one lacks, and can choose the wrong order."], "caution": "Some of these results are doubtful; see the notes after them.", "structure": {"cell": {"a": 3.979, "c": 5.407}, "sites": [["Ce", "1a", 0, 0, 0], ["Cr", "2e", 0, 0.5, 0.5], ["Si", "2h", 0.5, 0.5, 0.2199], ["C", "1b", 0, 0, 0.5]], "relaxed_in": "r²SCAN", "starting_structure": "a measured one from the Crystallography Open Database", "slab": {"atoms": 18, "thickness_A": 11.9, "surface_cell": {"a": 3.98, "b": 5.41, "gamma": 90.0}}}, "values": {"mean_surface_energy_J_per_m2": 1.76, "work_function_eV": [3.16, 5.06], "mean_tensile_surface_stress_averaged_over_directions_N_per_m": 1.5, "outer_atoms_move_out_from_slab_middle_A": [{"Ce": 0.05, "Cr": -0.07, "C": 0.19}, {"Cr": -0.12, "Si": 0.07}], "moment_within_spheres_of_topmost_atoms_μB": [{"Ce": 0.9, "Cr": 2.13}, {"Ce": 0.13, "Cr": 1.75}], "their_moment_within_spheres_in_the_crystal_μB": [{"Ce": 0.34, "Cr": 1.48}, {"Ce": 0.34, "Cr": 1.48}]}, "ground_state": {"method": "r²SCAN", "program": "dft", "energy_above_hull_meV_per_atom": 0, "magnetic_order": "ferromagnetic"}, "notes_on_the_results": {"notes": ["Those differ slightly, which adds to the error of any difference between the runs, and can by itself fail a check.", "The final run, on a finer mesh than the relaxation's, leaves forces of up to 0.12 eV/Å, so the moves are rough.", "The cut breaks 18.6 Ce–Si (3.05 Å), 9.3 Ce–Cr (3.36 Å), 9.3 Cr–Cr (2.81 Å), 9.3 Cr–Si (2.50 Å) and 4.6 Cr–C (1.99 Å) bonds per nm², for the two new faces together."]}, "run_times": {"this_property": ["The learned potential PET-OMat, first guess at the structure, which DFT may not use (6 atoms): 12 s on 4 vCPUs (AMD EPYC).", "The learned potential PET-OMat, screening and relaxations of candidate slabs, 3 runs (at most 96 atoms): from 29 s (1 face) to 3.0 min (12 faces) on 16 vCPUs, summing to 4.1 min.", "r²SCAN relaxation in a fixed cell, 2 runs (spin-polarised, cell with vacuum): 21 min (12 atoms, 100 k-points, 5 steps) and 29 min (24 atoms, 50 k-points, 6 steps) on 4 vCPUs (Intel Xeon).", "r²SCAN relaxation in a fixed cell (18 atoms, 70 k-points, spin-polarised, cell with vacuum, 6 steps): 9.2 min on 16 vCPUs (Intel Xeon).", "r²SCAN single point, with its SCF unconverged (12 atoms, 196 k-points, spin-polarised, cell with vacuum): 45 min on 4 vCPUs (Intel Xeon Platinum 8488C).", "r²SCAN single point, with its SCF unconverged (24 atoms, 126 k-points, spin-polarised, cell with vacuum): 17 min on 16 vCPUs (Intel Xeon).", "r²SCAN single point, 2 runs (spin-polarised, cell with vacuum): 43 s (12 atoms, 196 k-points) and 2.2 min (24 atoms, 98 k-points) on one H100 GPU.", "r²SCAN single point (18 atoms, 140 k-points, spin-polarised, cell with vacuum): 6.1 min on 16 vCPUs (Intel Xeon).", "r²SCAN single point (24 atoms, 126 k-points, spin-polarised, cell with vacuum): 30 min on 32 vCPUs (Intel Xeon).", "r²SCAN single point, 3 runs (spin-polarised): from 28 s (6 atoms, 2,352 k-points) to 2.4 min (12 atoms, 1,470 k-points) on 4 vCPUs, summing to 3.7 min.", "r²SCAN single point, 3 runs (spin-polarised): from 16 s (6 atoms, 2,380 k-points) to 3.7 min (48 atoms, 70 k-points, cell with vacuum) on 16 vCPUs (Intel Xeon), summing to 4.5 min.", "r²SCAN relaxation in a fixed cell, 2 runs (spin-polarised, cell with vacuum): 2.7 min (24 atoms, 60 k-points, 5 steps) and 4.6 min (48 atoms, 30 k-points, 6 steps) on 16 vCPUs (Intel Xeon).", "Together these used 36 vCPU-hours and 2.9 min of an H100.", "These runs were for 5 cuts of its faces together."]}}